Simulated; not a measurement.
{"formula": "ZnGa2Se4", "space_group": "I-4", "property": "piezoelectric response", "method": {"name": "r²SCAN, from the Berry phases and stresses of strained cells, the Born charges and the vibrations at Γ, at 0 K", "program": "dft", "known_error": "In our tests of r²SCAN on three crystals like wurtzite, d₃₃ was 2 to 20% from the measured one, and a soft crystal's coefficients, or those whose electrons' and atoms' parts largely cancel, can be much further off."}, "notes": ["The coefficients are the independent ones of one domain, in Voigt's notation, with x along a and y in the plane of a and b. e is for a held strain, and d for a free crystal.", "The remaining notes are on the crystal's structure and ground state.", "The gap in r²SCAN is typically 20 to 30% too narrow, by our tests."], "caution": "Some of these results are doubtful; see the notes after them.", "values": {"largest_longitudinal_e_C_per_m2": 0.07, "largest_longitudinal_d_pC_per_N": 1.0, "largest_shear_d_pC_per_N": 2.1, "size_of_hydrostatic_d_pC_per_N": 0.0, "largest_longitudinal_g_mV_m_per_N": 11.0, "largest_thickness_coupling_k2_percent": 0.1, "largest_shear_thickness_coupling_k2_percent": 0.1, "largest_clamped_film_e31f_C_per_m2": 0.08, "largest_harvesting_figure_GPa": 0.1, "e_C_per_m2": {"e14": 0.05, "e15": 0.02, "e31": 0.01, "e36": 0.08}, "d_pC_per_N": {"d14": 1.3, "d15": 0.6, "d31": 0.2, "d36": 2.1}, "elastic_constants_GPa": {"C11": 65.9, "C12": 30.8, "C13": 34.3, "C33": 70.5, "C44": 38.2, "C66": 37.4, "C16": 0.7}}, "structure": {"cell": {"a": 5.565, "c": 10.942}, "sites": [["Zn", "2a", 0, 0, 0], ["Ga", "2b", 0, 0, 0.5], ["Ga", "2c", 0, 0.5, 0.25], ["Se", "8g", 0.2362, 0.2571, 0.6322]], "relaxed_in": "r²SCAN", "starting_structure": "a calculated one from the Materials Project"}, "ground_state": {"method": "r²SCAN", "program": "dft", "energy_above_hull_meV_per_atom": 0, "magnetic_order": "none"}, "notes_on_the_results": {"notes": ["The longitudinal e is largest in size along (x, y, z) = (0.65, 0.49, 0.58), at +0.07 C/m². Of that, −0.62 comes from the electrons with the atoms held, and +0.69 from the atoms' shifts.", "A plate's most nearly longitudinal thickness vibration has a coupling k² of up to 0.1%, with the plate's normal along (x, y, z) = (0.68, 0.47, 0.56). Along it, the static permittivity with the cell held is 9.8, and the stiffness against stretching is 94 GPa. A shear thickness vibration's k² is up to 0.1%, with the normal along (x, y, z) = (0.10, 0.71, 0.70).", "In a film that its substrate holds in the plane, the transverse coefficient e₃₁,f, which is the charge on its faces for a stretch in the plane, is up to 0.08 C/m² in size, with the film's normal along c. The harvesting figure e₃₁,f²/ε is up to 0.1 GPa, with the normal along c, where the film's relative permittivity is 10.2.", "In size, the largest longitudinal d is 1.0 pC/N, along (x, y, z) = (0.66, 0.48, 0.58). The largest voltage coefficient g of a plate with electrodes on its faces, which is d over the free crystal's permittivity, both along its normal, is 11.0 mV m/N, along (x, y, z) = (0.67, 0.48, 0.57). The largest shear coefficient of any cut is 2.1 pC/N in size, with the field along c, and the shear in the plane normal to the field. The crystal isn't polar, so an equal pressure on all sides gives no polarisation.", "No total e here reaches 0.1 C/m², and two programs' values can differ by 0.02 C/m², so e and the figures that follow from it are rough."]}, "run_times": {"this_property": ["r²SCAN DFPT Γ-point phonons, permittivity and Born charges with their ground state (7 atoms, 5×5×5 k-mesh, 6×6×6 k-mesh for the field's response in a reduced basis): 3.1 min on 16 vCPUs (AMD EPYC).", "r²SCAN single point with Berry-phase polarisation, 5 runs (7 atoms, 5×5×5 k-mesh): 22 to 48 s each on 4 vCPUs (AMD EPYC), summing to 3.0 min.", "Together these used 62 vCPU-minutes."]}}